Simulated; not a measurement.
{"formula": "KC4O3SF9", "space_group": "P-1", "property": "spin–orbit splittings at the band edges", "method": {"name": "r²SCAN with spin–orbit coupling", "program": "dft", "known_error": "In our tests on 11 semiconductors with no atom heavier than tellurium, r²SCAN's split-off energies were typically 5% under the measured ones (in Carrier and Wei, arXiv:cond-mat/0403409), while its gaps are usually too narrow, and its spin splittings have had only one test against measurement (Sakano et al., arXiv:1205.3005)."}, "notes": ["The bands, and so the gap, were made self-consistent with spin–orbit coupling, with no atom moved.", "The crystal has an inversion, which with time reversal keeps every level twofold, so no band's spins are split.", "Coordinates of k are in the reciprocal axes of the conventional cell.", "The remaining notes are on the crystal's structure and ground state.", "The gap of a halide in r²SCAN+rVV10 is typically 25 to 35% too narrow, by our tests."], "structure": {"cell": {"a": 4.98, "b": 5.441, "c": 16.671, "alpha": 83.07, "beta": 86.18, "gamma": 87.32}, "sites": [["K", "2i", 0.0261, 0.2513, 0.0834], ["C", "2i", 0.32, 0.798, 0.4253], ["C", "2i", 0.3138, 0.6392, 0.354], ["C", "2i", 0.3846, 0.7843, 0.2694], ["C", "2i", 0.4774, 0.614, 0.2039], ["O", "2i", 0.1906, 0.7551, 0.0789], ["O", "2i", 0.3406, 0.3848, 0.9454], ["O", "2i", 0.4481, 0.9809, 0.8974], ["S", "2i", 0.4702, 0.7685, 0.0979], ["F", "2i", 0.0649, 0.5532, 0.3549], ["F", "2i", 0.1737, 0.0082, 0.4101], ["F", "2i", 0.1621, 0.9184, 0.2457], ["F", "2i", 0.2162, 0.6704, 0.4924], ["F", "2i", 0.2691, 0.4729, 0.7833], ["F", "2i", 0.3151, 0.4181, 0.2119], ["F", "2i", 0.4182, 0.0602, 0.7238], ["F", "2i", 0.4279, 0.1491, 0.563], ["F", "2i", 0.5089, 0.5535, 0.6325]], "relaxed_in": "r²SCAN+rVV10", "starting_structure": "a measured one from the Crystallography Open Database"}, "values": {"r²SCAN_gap_without_the_coupling_eV": 6.32, "r²SCAN_gap_with_the_coupling_eV": 6.32, "valence_top_at": "zone-boundary point k = (0.5, 0, 0)", "conduction_bottom_at": "zone-boundary point k = (0.5, 0, 0)", "valence_spin_splitting_meV": 0, "valence_spin_splitting_coefficient_α_eV_Å": 0, "conduction_spin_splitting_meV": 0, "conduction_spin_splitting_coefficient_α_eV_Å": 0}, "ground_state": {"method": "r²SCAN+rVV10", "program": "dft", "energy_above_hull_meV_per_atom": 148, "magnetic_order": "none"}, "notes_on_the_results": {"notes": ["Without the coupling, neither edge is a threefold level that lies clear of the other bands, so no split-off energy is given.", "The remaining notes are on the crystal's structure and ground state.", "Its volume ends 6% smaller than in the measured structure from which it began. The calculation leaves out thermal and zero-point expansion."]}, "run_times": {"this_property": ["r²SCAN single point, 2 runs (36 atoms): 10 s (24 k-points) and 23 s (98 k-points) on 16 vCPUs (AMD EPYC).", "r²SCAN single point with band energies, 3 runs (36 atoms, 24 k-points): from 10 s (bands at 15 k-points) to 25 s (bands at 68 k-points) on 16 vCPUs (AMD EPYC), summing to 58 s.", "r²SCAN+SOC single point with band energies (36 atoms, 24 k-points, with a search for the band edges over many further k-points): 34 s on 16 vCPUs (AMD EPYC).", "Together these used 33 vCPU-minutes."]}}